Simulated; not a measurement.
{"formula": "InZr4N3", "space_group": "P6_3/mmc", "property": "surface energy and work function", "of": {"face": "(0 0 0 1)", "terminations": ["In, with Zr at 2.49 Å beneath it as cut", "Zr, with N at 1.28 Å, Zr at 2.54 Å and N at 3.91 Å beneath it as cut"]}, "method": {"name": "r²SCAN on a slab", "program": "dft", "known_error": "In our r²SCAN tests, work functions were 0.2 eV too low on average and up to 0.7 (37 faces of 16 crystals), and five elements' mean surface energies within 21% of measurement; compounds' are untested."}, "notes": ["The surface stress is rough: in our test on one face of a metal, it went from 0.8 to 1.9 N/m with the mesh and the thickness.", "The cut breaks 32.6 In–Zr (3.12 Å) bonds per nm², for the two new faces together.", "The slab's two sides differ, so its energy and stress are their means, and any pair of numbers is in the order of the terminations.", "The slab is bare and stoichiometric. A learned potential (PET-OMat) chose its cut and starting positions, from which r²SCAN relaxed it, with its middle held. A reconstruction may have been missed, and no other thickness was tried."], "values": {"mean_surface_energy_J_per_m2": 1.88, "work_function_eV": [3.97, 4.48], "mean_tensile_surface_stress_averaged_over_directions_N_per_m": 1.9, "outer_atoms_move_out_from_slab_middle_A": [{"In": 0.03}, {"Zr": -0.02}]}, "structure": {"cell": {"a": 3.259, "c": 25.593}, "sites": [["In", "2c", "1/3", "2/3", 0.25], ["Zr", "4e", 0, 0, 0.1527], ["Zr", "4f", "1/3", "2/3", 0.0533], ["N", "2a", 0, 0, 0], ["N", "4f", "1/3", "2/3", 0.6028]], "relaxed_in": "r²SCAN", "starting_structure": "a calculated one from the Open Quantum Materials Database", "slab": {"atoms": 16, "thickness_A": 25.6, "surface_cell": {"a": 3.26, "b": 3.26, "gamma": 120.0}}}, "ground_state": {"method": "r²SCAN", "program": "dft", "energy_above_hull_meV_per_atom": 0, "magnetic_order": "none"}, "run_times": {"this_property": ["The learned potential PET-OMat, first guess at the structure, which DFT may not use (16 atoms): 7 s on 4 vCPUs (AMD EPYC).", "The learned potential PET-OMat, screening and relaxations of candidate slabs, 4 runs: from 37 s (at most 112 atoms, 1 face) to 2.6 min (at most 112 atoms, 11 faces) on 16 vCPUs, summing to 6.4 min.", "r²SCAN relaxation in a fixed cell, 3 runs (cell with vacuum): from 18 s (16 atoms, 144 k-points, 5 steps) to 3.2 min (64 atoms, 24 k-points, 6 steps) on 16 vCPUs, summing to 5.4 min.", "r²SCAN single point (64 atoms, 51 k-points, cell with vacuum): 5 s on one H100 GPU.", "r²SCAN single point, 4 runs: from 5 s (16 atoms, 867 k-points) to 2.8 min (64 atoms, 51 k-points, cell with vacuum) on 16 vCPUs, summing to 3.6 min.", "r²SCAN single point (16 atoms, 1,224 k-points): 3.7 min on 4 vCPUs (Intel Xeon 6975P-C).", "Together these used 4.4 vCPU-hours and 5 s of an H100.", "These runs were for 3 cuts of its faces together."]}}